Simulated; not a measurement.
{"series": "RuCl2(CO)3* + H* → RuCl(CO)3* + HCl*, on the clean faces of conductors", "what_changes": "the face", "about": "These values are gathered from the members' own records, and the series may have further members that aren't given here. A pair of members is compared in the methods that have both. The methods disagree on it if two put it in opposite orders, each by more than any stated margin, and it's otherwise too close to tell if one is within that margin. Signs are counted likewise. A percentage is null where the mean size is within the margin. Agreement between methods doesn't show that they're right.", "quantities": [{"quantity": "the reaction's energy, in eV", "methods_and_checks": ["Plane-wave PAW DFT. rev-vdW-DF2 made the structures and vibrations, from starts that learned potentials proposed, and r²SCAN+rVV10, optB88-vdW and RPBE are single points on those structures. optB88-vdW is close kin to rev-vdW-DF2, so their agreement shows little, and RPBE has no dispersion, so it binds large fragments too weakly. A star marks what is adsorbed. Each fragment is alone in its cell on a clean face, where a film that grows is crowded and rough. Energies are electronic, with no zero-point energy unless they say so. Against 9 binding energies of H, O and small molecules on Ru, Rh and Ir, derived from measurements, the mean absolute error was 0.33 eV (29% of the mean size) in rev-vdW-DF2, 0.49 (43%) in r²SCAN+rVV10, 0.33 (29%) in optB88-vdW and 0.29 (25%) in RPBE. In rev-vdW-DF2, all of them were too strong. RPBE's error is mostly that of NH₃ and two alkanes, which it binds too weakly or not at all. In rev-vdW-DF2, 7 differences between them of over 0.2 eV (0.61 on average) were 25% off, and 100% had the right sign. So rev-vdW-DF2 missed our pass mark (0.2 eV and 25%, with differences under 50% off and 85% right in sign). Trends between faces are barely tested. No measured case had a halogen, a precursor or a large ligand, or was on Mo or a compound. In all 26 whole reactions that were checked against tabulated enthalpies (of metal halides, carbonyls and RuO₄), all four methods put the way from the gaseous precursor to the film too far uphill, by a mean 1.6 to 1.9 eV a molecule (47% to 57% of the mean size). Their spread doesn't show this error, and how it's shared among the steps is unknown."], "members": [{"member": "CsCl-type RuSi(110)", "rev-vdW-DF2": 0.58, "r²SCAN+rVV10": 0.58, "optB88-vdW": 0.58, "RPBE": 0.35}, {"member": "Ru(0001)", "note": "RuCl(CO)3* has a ligand that touches its Ru only by another atom than the usual C, which is 2.65 Å away.", "rev-vdW-DF2": 1.11, "r²SCAN+rVV10": 1.15, "optB88-vdW": 1.13, "RPBE": 1.14}, {"member": "RuAl(100)", "rev-vdW-DF2": 1.07, "r²SCAN+rVV10": 1.03, "optB88-vdW": 1.31, "RPBE": 1.28}, {"member": "RuAl(110)", "rev-vdW-DF2": 0.89, "r²SCAN+rVV10": 0.99, "optB88-vdW": 0.93, "RPBE": 0.97}], "agreement": {"margin": 0.05, "all methods but RPBE": {"on_each_member's_sign": {"agree": 4, "disagree": 0}, "on_each_pair's_order": {"agree": 4, "disagree": 1, "too_close_to_tell": 1}}, "all methods": {"on_each_member's_sign": {"agree": 4, "disagree": 0}, "on_each_pair's_order": {"agree": 4, "disagree": 1, "too_close_to_tell": 1}}, "r²SCAN+rVV10 against rev-vdW-DF2": {"on_each_member's_sign": {"agree": 4, "disagree": 0}, "on_each_pair's_order": {"agree": 4, "disagree": 0, "too_close_to_tell": 2}, "mean_difference": 0.025, "mean_absolute_difference_as_percent_of_the_mean_size": 4.9, "mean_absolute_difference_in_changes_between_members_as_percent_of_their_mean_size": 26.0}, "optB88-vdW against rev-vdW-DF2": {"on_each_member's_sign": {"agree": 4, "disagree": 0}, "on_each_pair's_order": {"agree": 5, "disagree": 0, "too_close_to_tell": 1}, "mean_difference": 0.075, "mean_absolute_difference_as_percent_of_the_mean_size": 8.2, "mean_absolute_difference_in_changes_between_members_as_percent_of_their_mean_size": 41.8}, "RPBE against rev-vdW-DF2": {"on_each_member's_sign": {"agree": 4, "disagree": 0}, "on_each_pair's_order": {"agree": 5, "disagree": 0, "too_close_to_tell": 1}, "mean_difference": 0.0225, "mean_absolute_difference_as_percent_of_the_mean_size": 15.1, "mean_absolute_difference_in_changes_between_members_as_percent_of_their_mean_size": 77.4}}}, {"quantity": "the barrier, as the rise from the reactants to the highest of them, the top and the products, in eV", "methods_and_checks": ["Plane-wave PAW DFT. rev-vdW-DF2 made the structures and vibrations, from starts that learned potentials proposed, and r²SCAN+rVV10, optB88-vdW and RPBE are single points on those structures. optB88-vdW is close kin to rev-vdW-DF2, so their agreement shows little, and RPBE has no dispersion, so it binds large fragments too weakly. A star marks what is adsorbed. Each fragment is alone in its cell on a clean face, where a film that grows is crowded and rough. Energies are electronic, with no zero-point energy unless they say so. Against 15 barriers of small molecules on Ru, Rh, Ir and NiAl, derived from measurements (three are those of functionals that match molecular beams, one of them RPBE), the mean absolute error was 0.41 eV (46% of the mean size) in rev-vdW-DF2, 0.50 (55%) in r²SCAN+rVV10, 0.35 (39%) in optB88-vdW and 0.16 (18%) in RPBE. On average rev-vdW-DF2 put the 7 from the gas 0.56 eV (77%) too low, the 5 splittings on the surface 0.29 eV (31%) too low and the 3 recombinations 0.28 eV (22%) too high. In rev-vdW-DF2, 29 differences between them of over 0.2 eV (0.87 on average) were 58% off, and 86% had the right sign. So rev-vdW-DF2 missed our pass mark (0.2 eV and 25%, with differences under 50% off and 85% right in sign). RPBE met it. Trends between faces are barely tested. No measured case had a halogen, a precursor or a large ligand, or was on Mo or a silicide. In all 26 whole reactions that were checked against tabulated enthalpies (of metal halides, carbonyls and RuO₄), all four methods put the way from the gaseous precursor to the film too far uphill, by a mean 1.6 to 1.9 eV a molecule (47% to 57% of the mean size). Their spread doesn't show this error, and how it's shared among the steps is unknown."], "members": [{"member": "CsCl-type RuSi(110)", "rev-vdW-DF2": 1.0, "r²SCAN+rVV10": 1.13, "optB88-vdW": 1.0, "RPBE": 0.9}, {"member": "Ru(0001)", "note": "On the lowest proposed path DFT couldn't converge this step's saddle, so the barrier is only an estimate, which may be too high or too low. RuCl(CO)3* has a ligand that touches its Ru only by another atom than the usual C, which is 2.65 Å away. ", "r²SCAN+rVV10": 1.88, "optB88-vdW": 1.66, "RPBE": 1.49}, {"member": "RuAl(100)", "note": "On the lowest proposed path DFT couldn't converge this step's saddle, so the barrier is only an estimate, which may be too high or too low.", "rev-vdW-DF2": 1.83, "r²SCAN+rVV10": 1.88, "optB88-vdW": 1.93, "RPBE": 2.01}, {"member": "RuAl(110)", "note": "The saddle's mode hardly changes the reacting Ru–Cl or Cl–H distance, so it's mainly another motion, such as a turn, a slide or an approach to the slab. ", "rev-vdW-DF2": 1.53, "r²SCAN+rVV10": 1.78, "optB88-vdW": 1.48, "RPBE": 1.35}]}]}